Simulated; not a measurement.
{"material": "amorphous Hf₉₅Si₅ oxide", "nominal_atomic_percent": {"Hf": 31.67, "O": 66.67, "Si": 1.67}, "how_its_cells_were_made": "The learned potential PET-MAD-S 1.6 cooled 6 melts of about 99 atoms (starting temperature 4400 to 4500 K) at 96 to 98 K/ps, with its pressure corrected to DFT's, to 45% of their starting temperature, and then to 300 K in a few ps. VASP, in r²SCAN+rVV10 without spin, then relaxed each glass's atoms and volume at 0 K. Springs kept the hot anions from pairing. So fast a quench leaves more disorder than a real glass has, and the composition may really crystallise or unmix.", "cell": "Number 4 of 6. One cell's values scatter about the glass's.", "atoms_in_the_cell": {"Hf": 31, "O": 66, "Si": 2}, "structure": {"method": "A learned potential's quench, last relaxed in r²SCAN+rVV10 by our DFT code.", "cubic_cell_side_angstrom": 10.737, "positions_angstrom": {"Hf": [[6.62, 7.42, 3.22], [8.58, 4.48, 9.06], [4.78, 8.82, 10.74], [4.48, 5.38, 0.24], [0.84, 10.34, 6.1], [0.38, 3.92, 7.33], [9.94, 9.17, 9.74], [9.43, 1.7, 4.71], [0.94, 7.52, 7.58], [5.93, 9.93, 7.22], [6.07, 2.48, 4.98], [1.91, 0.35, 1.02], [9.38, 6.29, 1.8], [7.26, 3.65, 2.0], [3.88, 0.18, 4.11], [0.29, 3.53, 2.02], [5.87, 1.73, 10.07], [4.03, 7.45, 5.78], [1.27, 5.12, 4.6], [3.22, 7.75, 2.73], [2.8, 10.33, 8.77], [5.36, 4.66, 7.47], [10.31, 9.41, 2.26], [3.05, 2.17, 6.39], [7.94, 7.24, 7.5], [6.69, 10.63, 2.09], [8.89, 8.82, 5.01], [8.47, 1.32, 7.89], [8.49, 4.87, 5.06], [2.84, 2.79, 9.88], [3.73, 3.13, 2.54]], "O": [[6.95, 1.83, 1.18], [9.94, 3.49, 5.59], [4.62, 4.15, 9.22], [9.12, 0.07, 9.2], [10.15, 0.92, 6.54], [4.92, 6.86, 3.96], [6.62, 0.57, 8.45], [7.17, 9.14, 3.96], [1.72, 9.23, 2.41], [0.84, 9.49, 8.47], [0.11, 10.37, 0.56], [7.73, 5.61, 3.15], [3.93, 5.67, 6.63], [2.05, 0.58, 4.87], [2.6, 8.51, 6.86], [8.13, 6.93, 5.45], [4.12, 1.35, 9.04], [1.4, 7.07, 9.51], [10.72, 8.5, 5.98], [7.49, 7.47, 1.37], [0.05, 4.84, 9.29], [4.7, 0.24, 6.09], [8.01, 3.01, 3.95], [8.58, 10.36, 2.0], [0.85, 5.77, 6.56], [1.82, 1.01, 9.86], [7.71, 8.32, 9.5], [4.94, 2.85, 6.75], [9.53, 7.79, 3.29], [5.71, 7.0, 10.29], [10.45, 1.98, 3.01], [3.59, 7.29, 0.8], [9.16, 4.09, 1.34], [9.68, 2.88, 8.32], [0.5, 5.65, 1.05], [5.73, 7.89, 6.72], [6.92, 5.7, 8.38], [4.38, 2.77, 0.58], [5.88, 0.79, 3.67], [7.91, 9.29, 6.77], [2.1, 0.67, 7.28], [7.65, 1.41, 5.92], [6.73, 4.34, 5.83], [2.48, 4.83, 10.35], [10.3, 5.17, 3.53], [3.38, 0.93, 2.31], [3.94, 2.32, 4.52], [1.92, 3.89, 3.19], [3.02, 9.75, 0.01], [5.29, 8.84, 2.08], [7.3, 2.9, 9.07], [10.05, 10.37, 4.31], [3.69, 8.98, 4.33], [1.69, 2.55, 0.97], [2.13, 3.19, 8.06], [5.63, 3.49, 3.22], [3.86, 5.06, 2.06], [9.75, 7.65, 8.27], [2.33, 6.72, 4.21], [8.52, 6.0, 10.46], [4.64, 9.35, 8.72], [1.7, 3.47, 5.71], [6.34, 4.76, 0.7], [9.02, 5.25, 7.21], [5.81, 10.57, 0.23], [9.97, 8.02, 0.77]], "Si": [[1.1, 5.67, 10.25], [7.33, 7.11, 10.52]]}}, "density": {"method": "The volume that VASP's r²SCAN+rVV10 gave after the learned potential's quench.", "known_error": "It was 4% from the measured density (root mean square) in 45 oxide glasses and dense films.", "g_per_cm3": 8.92}, "thermal_conductivity": {"method": "Calculated by the harmonic theory of Allen and Feldman, in r²SCAN+rVV10 without spin, by our plane-wave PAW DFT code. That relaxed the cell's atoms again at its volume, to 0.003 eV/Å, and found its force constants by perturbation theory, at 500 eV and Γ. They were interpolated to 4×4×4 wavevectors, with the long-ranged forces of the Born charges. A mode's diffusivity sums its couplings to the others by the heat flux, and we gave that sum's delta function a Gaussian's standard deviation of 1.1 meV, which is four spacings of the lower half of the modes. The modes have Bose–Einstein statistics, and the structure is frozen at every temperature. Anharmonicity, the long free paths of sound waves, any electrons' heat and a film's interfaces are left out.", "known_error": "It usually reads low, and it failed its check on films. For about 55 bulk oxide glasses at room temperature, it gave a median 0.8 of the measured value, and 0.65 to 1.1 for eight in ten. About a quarter of those were measured as diffusivities, which we multiplied by our own heat capacities. For 19 oxide and nitride films the median was 0.8 too, but that range was 0.5 to 1.6, and it predicted the changes between one laboratory's films no better than assuming none. In–Zn and In–Ga–Zn oxides read 0.45 to 0.75, and no oxide of Hf or Zr could be checked. Other temperatures are nearly unchecked, and the cold values can be much lower still, as Si₃N₄'s was at 100 K.", "at_300_k_w_per_m_k": 0.832, "along_x_y_and_z_at_300_k_w_per_m_k": [0.824, 0.8, 0.872], "by_temperature_w_per_m_k": {"100 K": 0.425, "150 K": 0.576, "200 K": 0.689, "250 K": 0.772, "300 K": 0.832, "400 K": 0.908, "500 K": 0.95, "600 K": 0.976}}, "dielectric_response": {"method": "Perturbation theory in r²SCAN+rVV10 by our DFT code, on a shifted 2×2×2 mesh, with the ions' part from the harmonic modes at Γ. One soft mode can dominate that part in a cell.", "known_error": "These weren't themselves checked against measurements. In 356 oxide cells both constants were a median 2% above those of a method in VASP, whose static constant erred by about 25% against measured oxides. That one was 1.6 to 1.8 times too high for five of nine films with much La or Zr, and only 0.4 to 0.6 of the four highest measured constants, those of Nb₂O₅, SrTa₂O₆, LaLuO₃ and a bismuth borate.", "electronic_dielectric_constant": 4.21, "static_dielectric_constant": 18.8, "mean_born_charges_e": {"Hf": 4.96, "O": -2.44, "Si": 3.72}}, "run_times": ["r²SCAN+rVV10 relaxation, perturbation theory with a field and Allen–Feldman sums in our DFT code (99 atoms): 768 s on 16 vCPUs (AMD EPYC)."]}